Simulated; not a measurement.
{"formula": "Sc3ZrAu4", "space_group": "R-3m", "property": "optical response and colour of a metal", "method": {"name": "r²SCAN", "program": "dft", "known_error": "In our tests on 21 metals, its reflectance near 633 nm missed the measured one by 4 percentage points in the median, but by 19 to 28 in copper, TiN and AuAl₂, and in an earlier test by 38 in VN."}, "notes": ["The spectrum is that of independent particles, without local fields or spin–orbit coupling. The free electrons' damping isn't calculated, but taken as 0.1 eV. The transitions between bands are smeared by 0.1 eV, and their lifetimes, which would smooth peaks and dips, are left out.", "A reflectance is a flat surface's at normal incidence, and the colour is that of its mirror reflection in daylight. They and ε are means over polarisations. The film is free-standing and has that mean ε, and the sunlight is AM1.5G. The sphere is far smaller than the wavelength, and a value for a range is a mean over photon energy. The dip is the lowest clear local minimum from 390 to 750 nm, and its place is only rough.", "r²SCAN puts the filled d bands of Au too high, so any transitions from them begin too low, in a true metal by some tenths of an eV.", "The lowest plasmon is taken as the first energy at which ε₁ rises through zero with an ε₂ under 2, or under 5 if that zero is sharp. The strongest peak of energy loss can lie far higher. Over 8 eV ε₁ often grazes zero, so the plasmon can be many eV wide, and another zero could have counted. Its energy hasn't been tested against measurement."], "caution": "The crystal's structure or ground state is in some doubt; see the notes after the results.", "values": {"unscreened_plasma_energy_of_free_electrons_eV": 4.39, "least_unscreened_plasma_energy_over_polarisations_eV": 4.29, "polarisation_of_plasmon_and_onset": "none, as they are those of the mean ε", "lowest_plasmon_eV": 12.07, "interband_onset_eV": null, "reflectance_percent": {"450 nm": 29, "550 nm": 32, "633 nm": 50, "650 nm": 53}, "permittivity_at_633_nm": {"ε1": -3.5, "ε2": 6.7}, "dip_in_reflectance": {"wavelength_nm": 490, "reflectance_percent": 27}, "interband_ε2": {"0.5 eV": 76, "0.75 eV": 38, "1 eV": 17, "1.25 eV": 11, "1.5 eV": 9.1, "2 eV": 6.2, "3 eV": 7.6, "5 eV": 8.0}, "plasmonic_quality_−ε1/ε2_at_633_nm": 0.52, "colour_CIELAB": {"L*": 66, "a*": 14, "b*": 9, "C*": 17}, "sunlight_absorbed_by_an_opaque_piece_percent": 42, "daylight_through_a_10_nm_film_percent": 56, "width_of_hyperbolic_range_eV": 0.0, "absorption_of_a_small_sphere_in_water_um2_per_um3": {"400 to 700 nm": 25, "700 to 1350 nm": 8.4}, "mean_interband_ε2_from_800_to_2500_nm": 26}, "structure": {"cell": {"a": 4.789, "c": 23.61}, "sites": [["Sc", "3a", 0, 0, 0], ["Sc", "6c", 0, 0, 0.2512], ["Zr", "3b", 0, 0, 0.5], ["Au", "6c", 0, 0, 0.1238], ["Au", "6c", 0, 0, 0.3746]], "relaxed_in": "r²SCAN", "starting_structure": "a calculated one from the Alexandria database"}, "ground_state": {"method": "r²SCAN", "program": "dft", "energy_above_hull_meV_per_atom": 41, "magnetic_order": "none"}, "notes_on_the_results": {"notes": ["The free electrons' plasma energy is 4.39 eV (4.3 across c and 4.6 along c). The mean ε₁ first rises through zero at 2.24 eV, but with an ε₂ of 5.5 that is too damped to count as a plasmon. The lowest zero that is sharp, or has little loss, is the plasmon at 12.07 eV.", "Up to 8 eV, the mean ε₂ of the transitions between bands has a local peak of 15 at 5.7 eV. It is already over 1 at 0.3 eV, the lowest energy that is looked at, so no onset is given. A clear window, in which it stays under 1 just above the plasmon, is looked for only where the plasmon lies under 5 eV.", "At 633 nm, depending on the polarisation, it reflects 51% across c and 47% along c, a contrast of 4 points.", "Between 0.5 and 5 eV, a small sphere of it in water absorbs with its most prominent peak at 2.10 eV, where its cross-section for each volume is 34 μm² per μm³ and ε is −2.0 + 6.0i for the polarisation that absorbs most. The sphere's plasmon needs ε₁ near −3.5 and a small ε₂.", "The remaining notes are on the crystal's structure and ground state.", "Another structure of this formula, one from our own calculations in space group Cm, lies 41 meV per atom below the crystal."]}, "run_times": {"this_property": ["r²SCAN single point with independent-particle optics (8 atoms, 500 k-points, 128 bands, k·p interpolation between the k-points): 81 s on 4 vCPUs (AMD EPYC)."]}}